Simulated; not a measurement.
{"formula": "Ni2ScSnO6", "space_group": "R3", "property": "electric field gradients and quadrupole couplings", "method": {"name": "r²SCAN+U (U = 2.4 eV on Ni)", "program": "our DFT code", "known_error": "In our tests on 74 crystals, none a known magnet or with a U, 83 quadrupole couplings lay typically 10% from the measured ones, but small ones can be far off, and in four salts with nearly degenerate d orbitals Fe's Mössbauer splittings were mostly 1.6 to 3 times too large."}, "notes": ["The gradients are for atoms at rest. Vzz is the tensor's principal value of largest size. A coupling is the size of eQVzz/h, for the isotope's tabulated quadrupole moment Q (Stone, IAEA, INDC(NDS)-0833, 2021). A site's number counts its element's sites in the structure's order.", "Spin–orbit coupling is left out, which can move the gradients at and beside Sn. In our tests it moved some heavy elements' by next to nothing, and Bi's in Bi₂Se₃ by over half.", "The gradients are those of the magnetic state, whose order, uneven filling of the orbitals or slight distortion can give a site a gradient or an asymmetry that the structure's symmetry forbids. Where it makes a site's atoms differ, the largest is given. An NQR line leaves out the hyperfine field of that order, which would split it.", "The remaining notes are on the crystal's structure and ground state.", "r²SCAN+U can choose the wrong magnetic order, or give one to a crystal that really has none."], "caution": "Some of these results are doubtful; see the notes after them.", "structure": {"cell": {"a": 5.157, "c": 13.945}, "sites": [["Ni", "3a", 0, 0, 0], ["Ni", "3a", 0, 0, 0.4976], ["Sc", "3a", 0, 0, 0.2041], ["Sn", "3a", 0, 0, 0.7002], ["O", "9b", 0.0111, 0.3079, 0.0947], ["O", "9b", 0.0201, 0.7104, 0.5967]], "relaxed_in": "r²SCAN+U (U = 2.4 eV on Ni)", "starting_structure": "a calculated one from the Alexandria database"}, "values": {"sites": {"Ni1": {"Vzz_1e21_V_per_m2": -0.18, "asymmetry": 0.0, "isotope": "61Ni", "quadrupole_coupling_size_MHz": 0.703, "highest_NQR_line_MHz": 0.352}, "Ni2": {"Vzz_1e21_V_per_m2": -0.25, "asymmetry": 0.0, "isotope": "61Ni", "quadrupole_coupling_size_MHz": 0.975, "highest_NQR_line_MHz": 0.488}, "Sc": {"Vzz_1e21_V_per_m2": 2.05, "asymmetry": 0.0, "Vzz_axis": "along c", "isotope": "45Sc", "quadrupole_coupling_size_MHz": 10.9, "highest_NQR_line_MHz": 2.33}, "Sn": {"Vzz_1e21_V_per_m2": 3.96, "asymmetry": 0.0}, "O1": {"Vzz_1e21_V_per_m2": -7.94, "asymmetry": 0.24, "isotope": "17O", "quadrupole_coupling_size_MHz": 4.91, "highest_NQR_line_MHz": 1.46}, "O2": {"Vzz_1e21_V_per_m2": 6.37, "asymmetry": 0.95, "isotope": "17O", "quadrupole_coupling_size_MHz": 3.94, "highest_NQR_line_MHz": 1.05}}}, "ground_state": {"method": "r²SCAN+U", "program": "our DFT code", "energy_above_hull_meV_per_atom": 59, "magnetic_order": "ferromagnetic", "kind_of_order_is_decided_in_this_method": false}, "notes_on_the_results": {"notes": ["The gradient at Ni1 and Ni2 is less sure than the known error says. In our repeats of gradients over 0.3 × 10²¹ V/m² that passed our other checks, our DFT code's and VASP's sizes differed by over a quarter at 17 of 48 sites of Ni and 12 of 44 of Ir, against 4% of all others.", "At Ni1, Ni2, Sn, O1 and O2, a coarser mesh of k-points may change the gradient by up to a quarter, or by 0.04 × 10²¹ V/m² where it is small.", "Where the asymmetry is near 1, Vzz's sign and axis say little.", "The remaining notes are on the crystal's structure and ground state.", "The magnetic order is undecided, since the lowest states are too close to rank with confidence.", "The gap depends on the order: in r²SCAN+U and on the same k-points, another state, with opposed spins and no net moment, has a gap of 0.53 eV.", "The Ni ions lie on a symmetry axis and, by a rough count from the net moment, may have their d level partly filled, and no run started from a Jahn–Teller distortion that alternates from ion to ion. So r²SCAN+U could have missed a gap that needs such a distortion, or an order of the orbitals or charges.", "The electrons with a U may settle in several states, and this is the lowest that a search found in this cell.", "The crystal comes out as a metal with its U, which suits insulators: a U favours moments, and an order of charges or orbitals that would open a gap can be missed."]}, "run_times": {"this_property": ["Our DFT code, r²SCAN+U single point with electric field gradients, 2 runs (10 atoms, spin-polarised): 81 s (2,000 k-points) and 2.2 min (3,584 k-points) on 16 vCPUs (AMD EPYC)."]}}